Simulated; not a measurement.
{"formula": "Au2Al", "space_group": "Pnma", "property": "vacancy", "of": {"defect": "Al vacancy", "charge": 0}, "method": {"name": "r²SCAN supercell, relaxed in a fixed cell", "program": "dft", "known_error": "In 25 pure metals the vacancy's energy was 0.3 eV from the measured one on average and up to 1.1 eV off; no alloy or metallic compound was checked, and of magnetic compounds only two oxides, whose O vacancies were 0.3 and 0.9 eV too high."}, "notes": ["It is in a supercell of 48 atoms that repeats every 9.4 Å.", "Its cell was run without spin, so no moment was looked for.", "In the compound the chemical potential of Al is at most its element's, and wherever it is lower, the vacancy costs less by as much.", "The values leave out spin–orbit coupling."], "values": {"formation_energy_with_its_atom_put_in_its_element_eV": 1.15, "the_same_with_no_atom_moved_eV": 1.31, "element_as": "fcc Al (space group Fm-3m)", "change_of_net_moment_muB": null}, "structure": {"cell": {"a": 6.791, "b": 3.256, "c": 8.944}, "sites": [["Au", "4c", 0.085, 0.25, 0.1154], ["Au", "4c", 0.149, 0.25, 0.4235], ["Al", "4c", 0.1335, 0.25, 0.7225]], "relaxed_in": "r²SCAN", "starting_structure": "a calculated one from the Materials Project"}, "ground_state": {"method": "r²SCAN", "program": "dft", "energy_above_hull_meV_per_atom": 0, "magnetic_order": "none"}, "notes_on_the_results": {"notes": ["Relaxing moves the nearest atoms: 9 Au by between 0.09 Å inwards and 0.03 Å outwards.", "A learned potential (PET-OMat) gave DFT its first guess, and found no other low minimum by pushing the atoms around this vacancy."]}, "run_times": {"this_property": ["The learned potential PET-OMat, relaxations of a supercell with a vacancy (47 atoms, 1 defect position): 26 s on 16 vCPUs (Intel Xeon).", "r²SCAN relaxation in a fixed cell, 2 runs (3×3×3 k-mesh, 4 steps): 2.7 min (47 atoms) and 3.9 min (48 atoms) on 16 vCPUs.", "r²SCAN single point, 3 runs: from 10 s (12 atoms, 864 k-points) to 5.8 min (47 atoms, 6×6×6 k-mesh) on 16 vCPUs, summing to 6.6 min.", "r²SCAN single point (12 atoms, 108 k-points): 12 s on 4 vCPUs (Intel Xeon).", "Together these used 3.7 vCPU-hours.", "Its runs, timed or not, include those on the perfect crystal, but not any shared ones behind its element's energy."]}}